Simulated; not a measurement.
{"formula": "Ge3As2Se6", "space_group": "R-3m", "property": "point defect", "of": {"defect": "As vacancy"}, "method": {"name": "HSE06 supercell at one k-point, with the atoms held where r²SCAN+rVV10 left them after a search in PBEsol, and corrected for its size", "program": "VASP 6.6.1, with our DFT code for the band gap and the permittivities, and pydefect 0.10.1 for the correction"}, "notes": ["At a charge of −1 or above, the vacancy's holes can bond the anions around it in many ways. So further starting structures brought those anions together, or moved one towards the empty site. The most promising new structures, if any, were also relaxed in r²SCAN+rVV10, and count where it finds them clearly lower. A still lower one isn't ruled out.", "A shallow level's depth isn't the hybrid's own, since the model takes its mass and permittivity from the study in r²SCAN."], "caution": "Some of these results are doubtful; see the notes after them.", "values": {"host_band_gap_eV": 0.57, "stable_charges": [0, -1, -2, -3], "transition_levels": [{"charges": "0/-1", "above_valence_band_eV": 0.0, "below_conduction_band_eV": 0.57, "kind": "shallow acceptor"}, {"charges": "-1/-2", "above_valence_band_eV": 0.0, "below_conduction_band_eV": 0.57, "kind": "shallow acceptor"}, {"charges": "-2/-3", "above_valence_band_eV": 0.0, "below_conduction_band_eV": 0.57, "kind": "shallow acceptor"}]}, "structure": {"cell": {"a": 3.868, "c": 57.085}, "sites": [["Ge", "3a", 0, 0, 0], ["Ge", "6c", 0, 0, 0.2751], ["As", "6c", 0, 0, 0.4504], ["Se", "6c", 0, 0, 0.0863], ["Se", "6c", 0, 0, 0.1919], ["Se", "6c", 0, 0, 0.3621]], "relaxed_in": "r²SCAN+rVV10", "starting_structure": "a calculated one from the Alexandria database"}, "ground_state": {"method": "r²SCAN+rVV10", "program": "our DFT code", "energy_above_hull_meV_per_atom": 112, "magnetic_order": "none"}, "notes_on_the_results": {"notes": ["Charges from +1 to −3 were calculated, in a supercell of 77 atoms whose images lie 10.2 Å apart. There, at one mean-value k-point, away from Γ, VASP relaxed 30 defect structures with PBEsol, and then, with r²SCAN+rVV10, the best at each charge that the defect held. A relaxation stops, often at its first step in the second functional, once it is predicted to gain under 4 meV more in the first or 8 meV in the second, and that gain is counted. One that runs out of steps may have up to 50 meV left. The size correction (after Kumagai and Oba) uses a static permittivity taken as 52 to over 200 by axis. In our DFT code's perturbation theory with r²SCAN a polar vibration is imaginary, at 87i cm⁻¹, perhaps only for want of k-points, and that vibration is taken as real and very soft. That functional gives this crystal a direct gap of only 0.44 eV, so the permittivity is a rough one, from a coarse k-mesh that avoids the points of high symmetry.", "VASP then ran HSE06 on two of the defect's structures and on the perfect cell, with the atoms held. Those are the states that were stable in r²SCAN or might become so, and the hybrid hasn't tested any other charge. The valence-band top is the perfect cell's highest level, moved by r²SCAN's step from its k-point to the true top, and the gap of 0.6 eV is HSE06's by our DFT code.", "As the Fermi level rises through the gap, the defect's charge goes from 0 to −1, then −2, then −3. (0/−1) is shallow: no deeper state of its hole was found, and a hydrogen-like model with a calculated band mass of 0.26 free-electron masses binds it by under 0.01 eV. (−1/−2) is shallow: no deeper state of its hole was found, and a hydrogen-like model with a calculated band mass of 0.26 free-electron masses binds it by under 0.01 eV. (−2/−3) is shallow: no deeper state of its hole was found, and a hydrogen-like model with a calculated band mass of 0.26 free-electron masses binds it by under 0.01 eV. No positive state was found to be stable in the gap.", "Counting from the valence-band top, the study from r²SCAN+rVV10's energies, in the same gap, has (0/−1) shallow, under 0.01 eV from the valence-band top by a hydrogen-like model; (−1/−2) shallow, under 0.01 eV from the valence-band top by a hydrogen-like model; (−2/−3) shallow, under 0.01 eV from the valence-band top by a hydrogen-like model.", "At a charge of −3, its 6 nearest Se (at first 2.63 to 2.84 Å away) move about 0.05 Å outwards.", "In HSE06 some of the charge is in a band at a charge of −2, so that state is left out.", "These further numbers aren't settled. A state at a charge of −2 isn't counted, since some of the charge is in a band. If it is counted, then by HSE06's own states, at −2 and −3, (−2/−3) lies 0.74 eV inside the valence band. The energy of so spread a hole depends on the cell. At its one k-point, the perfect crystal's highest filled level lies 0.35 eV below the valence-band top, and the hole gains up to 0.08 eV by exchange with itself.", "The remaining notes are on the crystal's structure and ground state.", "In r²SCAN+rVV10, a gap as narrow as this crystal's is often half the real one, or less."], "on_the_method": {"known_error": "This sort of defect wasn't checked systematically, but donors' levels deeper than 0.1 eV were 0.3 eV from measured ones on average, and anion vacancies' 0.5 eV."}}, "run_times": {"this_property": ["Our DFT code, r²SCAN single point, 2 runs (11 atoms): 5 s (49 k-points) and 13 s (196 k-points) on 4 vCPUs (AMD EPYC).", "Our DFT code, r²SCAN single point with band energies, 3 runs (11 atoms, 121 k-points): from 9 s (bands at 42 k-points) to 19 s (bands at 65 k-points) on 4 vCPUs (AMD EPYC), summing to 38 s.", "Our DFT code, r²SCAN single point with band energies (11 atoms, 121 k-points, bands at 69 k-points): 5 s on 16 vCPUs (AMD EPYC).", "Our DFT code, HSE06 single point with band energies (11 atoms, 64 k-points, bands at 6 k-points): 2.3 min on 16 vCPUs (AMD EPYC).", "Our DFT code, r²SCAN single point with band energies (11 atoms, 100 k-points, bands at 4 k-points): 9 s on 4 vCPUs (AMD EPYC).", "Our DFT code, r²SCAN DFPT permittivity and Born charges with their ground state (11 atoms, 49 k-points): 4.0 min on 16 vCPUs (AMD EPYC).", "Our DFT code, r²SCAN DFPT Γ-point phonons with their ground state (11 atoms, 49 k-points): 13 min on 16 vCPUs (AMD EPYC).", "pydefect, finite-size charge corrections, 34 runs: 2 s each on 4 vCPUs (Intel Xeon), summing to 68 s.", "Its runs, timed or not, include those on the perfect crystal, and the semilocal search for the defect's structures."]}}